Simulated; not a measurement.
{"formula": "KSr3(CO3)4", "space_group": "R32", "property": "electric field gradients and quadrupole couplings", "method": {"name": "r²SCAN", "program": "dft", "known_error": "In our tests on 74 crystals, none a known magnet or with a U, 83 quadrupole couplings lay typically 10% from the measured ones, but small ones can be far off, and in four salts with nearly degenerate d orbitals Fe's Mössbauer splittings were mostly 1.6 to 3 times too large."}, "notes": ["The gradients are for atoms at rest. Vzz is the tensor's principal value of largest size. A coupling is the size of eQVzz/h, for the isotope's tabulated quadrupole moment Q (Stone, IAEA, INDC(NDS)-0833, 2021). A site's number counts its element's sites in the structure's order.", "The gradients are those of the magnetic state, whose order, uneven filling of the orbitals or slight distortion can give a site a gradient or an asymmetry that the structure's symmetry forbids. Where it makes a site's atoms differ, the largest is given. An NQR line leaves out the hyperfine field of that order, which would split it.", "The remaining notes are on the crystal's structure and ground state.", "Without a U, r²SCAN can turn an insulating oxide or halide with moments into a metal.", "r²SCAN can give a metal moments that are too large, or that the real one lacks, and can choose the wrong order."], "caution": "Some of these results are doubtful; see the notes after them.", "values": {"sites": {"K": {"Vzz_1e21_V_per_m2": -1.5, "asymmetry": 0.0, "Vzz_axis": "along c", "isotope": "39K", "quadrupole_coupling_size_MHz": 2.19, "highest_NQR_line_MHz": 1.1}, "Sr": {"Vzz_1e21_V_per_m2": -2.82, "asymmetry": 0.15, "isotope": "87Sr", "quadrupole_coupling_size_MHz": 20.8, "highest_NQR_line_MHz": 3.46}, "C1": {"Vzz_1e21_V_per_m2": 3.15, "asymmetry": 0.0}, "C2": {"Vzz_1e21_V_per_m2": 3.09, "asymmetry": 0.08}, "O1": {"Vzz_1e21_V_per_m2": 10.9, "asymmetry": 0.59, "isotope": "17O", "quadrupole_coupling_size_MHz": 6.73, "highest_NQR_line_MHz": 1.9}, "O2": {"Vzz_1e21_V_per_m2": 11.9, "asymmetry": 0.91, "isotope": "17O", "quadrupole_coupling_size_MHz": 7.4, "highest_NQR_line_MHz": 1.98}, "O3": {"Vzz_1e21_V_per_m2": 10.3, "asymmetry": 0.58, "isotope": "17O", "quadrupole_coupling_size_MHz": 6.38, "highest_NQR_line_MHz": 1.81}}}, "structure": {"cell": {"a": 10.604, "c": 9.478}, "sites": [["K", "3a", 0, 0, 0], ["Sr", "9d", 0.5259, 0, 0], ["C", "3b", 0, 0, 0.5], ["C", "9e", 0.4762, 0, 0.5], ["O", "9e", 0.5976, 0, 0.5], ["O", "9e", 0.8786, 0, 0.5], ["O", "18f", 0.0238, 0.2138, 0.816]], "relaxed_in": "r²SCAN", "starting_structure": "a calculated one from the Alexandria database"}, "ground_state": {"method": "r²SCAN", "program": "dft", "energy_above_hull_meV_per_atom": 83, "magnetic_order": "ferromagnetic", "kind_of_order_is_decided_in_this_method": false}, "notes_on_the_results": {"notes": ["At Sr, C1, C2, O1, O2 and O3, a coarser mesh of k-points may change the gradient by up to a quarter, or by 0.04 × 10²¹ V/m² where it is small.", "Where the asymmetry is near 1, Vzz's sign and axis say little.", "The remaining notes are on the crystal's structure and ground state.", "The magnetic order is undecided, since a rougher run with opposed spins, which are slight within the atomic spheres, ended near or below parallel spins and wasn't followed up.", "The ground state's Fermi level lies less than 0.1 eV below a gap of about 5.1 eV, with 1 hole between them for every 20 atoms. A functional without exact exchange, or a high symmetry, can spread out a carrier that the real crystal traps."]}, "run_times": {"this_property": ["r²SCAN single point with electric field gradients, 2 runs (20 atoms, spin-polarised): 93 s (7×7×7 k-mesh) and 3.0 min (9×9×9 k-mesh) on 16 vCPUs (Intel Xeon)."]}}